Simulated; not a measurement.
{"step": "cyclo[CH2CH2CH2CH2CH2]* → cyclo[CH2CH2CH2CH2CH]* + H*", "face": "Ru(10-11)", "about": "Part of a network of reactions for the thermal atomic layer deposition of Ru on itself. The slab was cut from the crystal at rev-vdW-DF2's lattice (a = 2.711, c = 4.276 Å), and is 6.5 Å thick, with its lowest 50% of atoms held. In rev-vdW-DF2 its surface energy is 10% above that of the lowest face that was tried, (0001). In rev-vdW-DF2's tests of this slab with Cl, CO and an adatom, a finer k-mesh than the energies' moved an energy of adsorption by up to 0.02 eV (1.0%), a wider cell (where the site was the same) by 0.008 eV (0.4%), and more held layers by 0.09 eV (4.8%), where the percentages are of those energies' mean size.", "method": "Plane-wave PAW DFT in our DFT code. rev-vdW-DF2 made the structures and vibrations, from starts that learned potentials proposed, and r²SCAN+rVV10, optB88-vdW and RPBE are single points on those structures. optB88-vdW is close kin to rev-vdW-DF2, so their agreement shows little, and RPBE has no dispersion, so it binds large fragments too weakly. A star marks what is adsorbed. Each fragment is alone in its cell on a clean face, where a film that grows is crowded and rough. Energies are electronic, with no zero-point energy unless they say so. The slab is Ru56, with its lowest 28 atoms held, in a cell of 0.93 nm² by 25 Å, with a dipole correction. Its k-mesh is 2×2 shifted for structures and 3×3 for energies, which are extrapolated from a Gaussian smearing of 0.2 eV. Each energy had a search for lower electronic states. rev-vdW-DF2's also tested for a magnet, and the other methods have spin only where it found one. Wavenumbers are with the slab held still, so by the reduced mass the stretch of a bond to one of its atoms is too low, by up to about half where that atom is much the lighter. Reactants and products are each at their lowest found, and apart, from runs that aren't among those timed here. Free molecules and solids were relaxed in rev-vdW-DF2 too, in cells and meshes of their own, and each method has one cutoff for them and the slab. Atoms count as bonded within 1.22 times the sum of their covalent radii plus 0.1 Å, and hollows of different stacking aren't told apart.", "search": "The learned potential PET-MAD began 18 scans and 40 guesses with the bonds half made, and refined the lowest, which it also tried at 24 other places. Another learned potential climbed from 32 copies of the lowest tops. DFT tried 4 of the lowest paths, and a lower one may exist. Moves between sites and conformers are taken to be faster than the step. One calculator jumped between all these structures, which is the likely cause of any warning on its trajectory's energy.", "known_errors": ["Against 15 barriers of small molecules on Ru, Rh, Ir and NiAl, derived from measurements (three are those of functionals that match molecular beams, one of them RPBE), the mean absolute error was 0.41 eV (46% of the mean size) in rev-vdW-DF2, 0.50 (55%) in r²SCAN+rVV10, 0.35 (39%) in optB88-vdW and 0.16 (18%) in RPBE. On average rev-vdW-DF2 put the 7 from the gas 0.56 eV (77%) too low, the 5 splittings on the surface 0.29 eV (31%) too low and the 3 recombinations 0.28 eV (22%) too high. In rev-vdW-DF2, 29 differences between them of over 0.2 eV (0.87 on average) were 58% off, and 86% had the right sign. So rev-vdW-DF2 missed our pass mark (0.2 eV and 25%, with differences under 50% off and 85% right in sign). RPBE met it. Trends between faces are barely tested. No measured case had a halogen, a precursor or a large ligand, or was on Mo or a silicide.", "A random 162 steps were searched again on PET-MAD alone, about three times as hard and from another seed. In rev-vdW-DF2 its top was over 0.1 eV lower (about 14% of a typical barrier) in 24, and that much higher in 11. Only 10 of the lower ones were converged saddles that lead to the products, and those were at most 0.5 eV lower.", "As a test of the program alone, VASP made r²SCAN+rVV10 single points on the same structures for 1099 steps of smaller fragments without spin. Its barriers differed from our DFT code's by a mean 0.004 eV (0.6% of their mean size), and by at most 0.03."], "outcome": "The top is a saddle that was converged on DFT's forces, with a negative curvature along its mode. DFT relaxations from its two sides gave the structures before and after it. Those could stop at 0.05 eV/Å, so either may be a shelf and no true minimum.", "top_above_the_reactants_eV": {"rev-vdW-DF2": 0.5, "r²SCAN+rVV10": 0.48, "optB88-vdW": 0.61, "RPBE": 0.71, "range": "0.23 eV, 40% of their mean size (0.13 eV without RPBE)"}, "top_above_the_free_molecule_eV": {"rev-vdW-DF2": -0.17, "r²SCAN+rVV10": -0.33, "optB88-vdW": -0.14, "RPBE": 0.94, "range": "1.27 eV, 322% of their mean size (0.19 eV without RPBE)", "signs": "differ, but only by RPBE's"}, "reaction_energy_eV": {"rev-vdW-DF2": -0.48, "r²SCAN+rVV10": -0.69, "optB88-vdW": -0.23, "RPBE": 0.08, "range": "0.77 eV, 208% of their mean size (0.46 eV without RPBE)", "signs": "differ, but only by RPBE's"}, "rates": {"about": "By transition-state theory, at kT/h over the highest in free energy of the top and the two sides, with no tunnelling, diffusion or count of equivalent paths. Where two fragments meet, a constant is per site, and is to be multiplied by both coverages. The adsorbate's atoms vibrate harmonically on a rigid slab, with imaginary modes and those under 50 cm⁻¹ raised to that, which understates the entropy of what is loosely bound.", "°C": [200, 300, 400], "forward": {"rev-vdW-DF2_zero_point_change_to_the_top_eV": -0.14, "rev-vdW-DF2_prefactor_over_the_top_at_300_°C_per_s": "8.3e+11", "log10_rate_constant_per_s": {"rev-vdW-DF2": [8.0, 8.7, 9.2], "r²SCAN+rVV10": [8.2, 8.9, 9.4], "optB88-vdW": [6.8, 7.7, 8.4], "RPBE": [5.7, 6.8, 7.6], "range": [2.5, 2.1, 1.8], "range_without_RPBE": [1.4, 1.2, 1.0]}}, "backward": {"rev-vdW-DF2_zero_point_change_to_the_top_eV": 0.05, "rev-vdW-DF2_prefactor_over_the_top_at_300_°C_per_s": "3.0e+13", "log10_rate_constant_per_s": {"rev-vdW-DF2": [2.4, 4.4, 5.8], "r²SCAN+rVV10": [0.4, 2.7, 4.4], "optB88-vdW": [3.8, 5.6, 6.8], "RPBE": [6.1, 7.4, 8.4], "range": [5.7, 4.7, 4.0], "range_without_RPBE": [3.4, 2.9, 2.4]}}, "from_the_gas": {"about": "Of an ideal gas that is trapped at every collision, and then either leaves or takes this step, on 15 sites a nm².", "collisions_per_site_and_s_at_10_Pa": [9600.0, 8800.0, 8100.0], "log10_chance_per_collision": {"rev-vdW-DF2": [-0.9, -1.4, -1.7], "r²SCAN+rVV10": [0.0, -0.2, -0.5], "optB88-vdW": [-1.2, -1.6, -1.9], "RPBE": [-12.7, -11.1, -9.9], "range": [12.7, 10.9, 9.4], "range_without_RPBE": [1.2, 1.4, 1.4]}}}, "in_rev-vdW-DF2": {"apart": {"cyclo[CH2CH2CH2CH2CH2]*": "no bond to the slab", "cyclo[CH2CH2CH2CH2CH]*": "C to 2 Ru; H to 1 Ru (×2); C to 1 Ru", "H*": "H to 3 Ru"}, "along_the_path": {"before": {"eV_against_the_top_on_the_structures_mesh": -0.44, "parting_C10–H11_Å": 1.13, "bonded": "no bond to the slab"}, "top": {"eV_against_the_top_on_the_structures_mesh": 0.0, "parting_C10–H11_Å": 1.57, "bonded": "C to 1 Ru; H to 2 Ru"}, "after": {"eV_against_the_top_on_the_structures_mesh": -0.74, "parting_C10–H11_Å": 2.85, "bonded": "C to 2 Ru; H to 2 Ru; H to 1 Ru (×2)"}}, "at_the_top": {"bonds_to_the_slab_Å": {"C10–Ru(s)": [2.28], "H11–Ru(s)": [1.72, 1.99]}, "own_bonds_Å": {"C1–C4": 1.53, "C4–C7": 1.53, "C7–C10": 1.54, "C1–C13": 1.55, "C10–C13": 1.53, "C13–H14": 1.15}, "bader_charge_e": -0.12, "bader_charges_e": {"C1": 0.04, "C4": 0.04, "C7": 0.04, "C10": -0.15, "C13": -0.0}, "work_function_eV": {"clean": 5.2, "with_it": 4.38}, "d_band_centre_of_the_bonded_atoms_when_clean_eV": -1.38, "largest_move_of_a_slab_atom_Å": 0.11, "wavenumbers_cm-1": "779i 42 51 78 132 166 203 265 390 545 609 647 784 823 844 880 892 899 950 978 1013 1047 1110 1131 1158 1210 1229 1257 1270 1293 1295 1366 1425 1432 1443 1660 2368 2904 2914 2927 2940 2970 2994 2996 2999", "structure_Å": "C1 0.00 0.00 3.86; H2 -0.56 0.02 4.81; H3 0.57 -0.94 3.83; C4 0.87 1.25 3.73; H5 1.62 1.11 2.93; H6 1.42 1.50 4.65; C7 -0.12 2.34 3.31; H8 -0.70 2.68 4.18; H9 0.35 3.23 2.86; C10 -1.07 1.61 2.34; H11 -0.03 1.78 1.18; H12 -2.10 2.02 2.37; C13 -1.00 0.12 2.68; H14 -0.50 -0.47 1.83; H15 -1.98 -0.33 2.87; Ru(s) -1.36 1.99 0.11; Ru(s) 1.33 1.97 -0.27"}}, "notes": ["In RPBE the reactant lies above the free molecule at this structure, so that method's rates here mean little.", "No barrier was sought between the gas and its adsorbed state."], "run_times": ["a search for a fragment's poses with the learned potential PET-MAD (71 atoms): 608 s on 16 vCPUs (Intel Xeon).", "a search for a step's saddles with the learned potential PET-MAD (71 atoms): 909 s on 16 vCPUs (Intel Xeon).", "rev-vdW-DF2 search for a saddle and its ends in our DFT code, with the learned potential PET-MAD choosing the steps, 2 runs (71 atoms): 840 to 955 s each on 16 vCPUs (AMD EPYC).", "rev-vdW-DF2 relaxation of a slab in our DFT code (56 atoms): 27 s on 16 vCPUs (AMD EPYC).", "rev-vdW-DF2 single point on a slab in our DFT code, with a search for lower electronic states, 3 runs (56 to 71 atoms): 19 to 386 s each on 16 vCPUs (AMD EPYC).", "r²SCAN+rVV10 single point on a slab in our DFT code, with a search for lower electronic states, 2 runs (56 to 71 atoms): 107 to 224 s each on 16 vCPUs (AMD EPYC).", "optB88-vdW single point on a slab in our DFT code, with a search for lower electronic states, 2 runs (56 to 71 atoms): 57 to 68 s each on 16 vCPUs (AMD EPYC, Intel Xeon).", "RPBE single point on a slab in our DFT code, with a search for lower electronic states, 2 runs (56 to 71 atoms): 29 to 50 s each on 16 vCPUs (AMD EPYC, Intel Xeon).", "searches for saddles and their ends with a learned potential, and not DFT (71 atoms): 24 s on one shared H100.", "rev-vdW-DF2 force constants of an adsorbate by finite differences in our DFT code, 3 runs (71 atoms): 331 to 826 s each on 16 vCPUs (AMD EPYC, Intel Xeon)."]}